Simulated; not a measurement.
{"formula": "Bi3(TeO6)(BO3)", "space_group": "P6_3", "property": "effective masses", "method": {"name": "r²SCAN without spin–orbit coupling or phonons, as the bare bands' conductivity masses, averaged over each edge's carriers at 300 K", "program": "The DFT code and BoltzTraP2 26.3.1", "known_error": "Without spin–orbit coupling, masses in compounds of Tl, Pb, Bi, Po or At can be far off, and in our tests on two lead chalcogenides were about four times the measured ones or more."}, "notes": ["A carrier's mass is the harmonic mean over directions.", "The distance to the next band is the least at one k-point, among the states within 0.1 eV of the edge.", "Spin–orbit coupling on its heavy atoms can change the masses markedly.", "Coordinates of k are in the reciprocal axes of the conventional cell.", "The remaining notes are on the crystal's structure and ground state.", "With spin–orbit coupling a gap in r²SCAN is usually too narrow, so it needn't be nearer the real one than the gap without."], "caution": "Some of these results are doubtful; see the notes after them.", "structure": {"cell": {"a": 8.798, "c": 5.87}, "sites": [["Bi", "6c", 0.0491, 0.3466, 0], ["B", "2a", 0, 0, 0.1851], ["Te", "2b", "1/3", "2/3", 0.5275], ["O", "6c", 0.079, 0.1799, 0.6798], ["O", "6c", 0.1249, 0.5842, 0.7161], ["O", "6c", 0.2141, 0.7538, 0.3395]], "relaxed_in": "r²SCAN", "starting_structure": "a measured one from the Crystallography Open Database"}, "values": {"electron_mass_mₑ": 0.62, "electron_masses_by_direction_mₑ": {"in the ab plane": 0.58, "along c": 0.72}, "electron_density_of_states_mass_mₑ": 0.61, "effective_density_of_conduction_states_at_300_K_per_cm3": 1.2e+19, "conduction_bottom_at": "Γ", "distance_to_the_next_conduction_band_eV": 0.38, "hole_mass_mₑ": 1.3, "hole_masses_by_direction_mₑ": {"in the ab plane": 2.0, "along c": 0.74}, "hole_density_of_states_mass_mₑ": 2.0, "effective_density_of_valence_states_at_300_K_per_cm3": 6.9e+19, "valence_top_at": "near k = (0, 0, 0.16)", "distance_to_the_next_valence_band_eV": 0.08}, "ground_state": {"method": "r²SCAN", "program": "dft", "energy_above_hull_meV_per_atom": 0, "magnetic_order": "none"}, "notes_on_the_results": {"notes": ["With spin–orbit coupling the conduction bottom is at a point near k = (0, 0, 0.42), so the electrons' masses may differ from these.", "The remaining notes are on the crystal's structure and ground state.", "Without spin–orbit coupling, a wide gap in r²SCAN of an oxide of Bi is typically within about 10% of the measured edge of absorption."]}, "run_times": {"this_property": ["r²SCAN single point with band energies, 6 runs (28 atoms, 36 k-points): from 12 s (bands at 20 k-points) to 70 s (bands at 320 k-points) on 16 vCPUs (AMD EPYC), summing to 5.0 min.", "r²SCAN single point with band energies (28 atoms, 36 k-points, bands at 1 k-point): 21 s on 4 vCPUs (AMD EPYC).", "BoltzTraP2, band interpolation and Boltzmann transport (28 atoms, 6 bands, 451 irreducible k-points): 12 s on 4 vCPUs (AMD EPYC).", "Together these used 82 vCPU-minutes."]}}